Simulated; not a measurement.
{"formula": "Ag2TeSeS2", "space_group": "Cc", "property": "orbital make-up of the electronic states", "method": {"name": "r²SCAN, with Löwdin's projections of the states", "program": "our DFT code", "known_error": "In our tests on 61 crystals, our DFT code and VASP agreed within 0.05 eV on a centre and 1 point on a share nine times in ten, but another choice of orbitals often changes a share by 10 to 60% of itself, and typically moves a centre by 0.1 eV, or by 0.3 for an early metal's d and 0.7 for a metal's p."}, "notes": ["Our DFT code projects the states on free atoms' orbitals, made orthogonal by Löwdin's method, and our own script averages over energy, so counts and shares are approximate.", "A shell's centre is the mean energy of the middle 80% of its filled states, over all its element's atoms, and its marks are the means around their 10% and 90% points. Its count includes its share of the bonds, so a formally empty shell has one too.", "The shares of the highest filled and the lowest empty state are means over any states that are degenerate with them. Those within 0.3 eV can differ, since a flatter band nearby can outweigh that state.", "The rest of the states lies in shells that aren't named, such as most elements' outer s, or in no orbital, as between the atoms. Most metals' empty p shells aren't projected on, so their neighbours' counts and shares take in part of that weight.", "These states are calculated without spin–orbit coupling, which would split Se 4p and Te 5p.", "The remaining notes are on the crystal's structure and ground state.", "r²SCAN puts Cu's and Ag's filled d levels too high, so such a compound's gap is typically 0.6 to 1.1 eV too narrow, and can close."], "values": {"filled_shells": {"Ag 4d": {"electrons_per_atom": 9.8, "centre_eV": -3.24, "lower_mark_eV": -4.4, "upper_mark_eV": -1.6}, "Te 5s": {"electrons_per_atom": 1.8, "centre_eV": -12.19, "lower_mark_eV": -15.2, "upper_mark_eV": -5.7}, "Te 5p": {"electrons_per_atom": 3.2, "centre_eV": null, "lower_mark_eV": null, "upper_mark_eV": -1.9}, "Se 4p": {"electrons_per_atom": 4.7, "centre_eV": -2.62, "lower_mark_eV": -5.3, "upper_mark_eV": -0.4}, "S 3p": {"electrons_per_atom": 4.7, "centre_eV": -3.13, "lower_mark_eV": -5.8, "upper_mark_eV": -0.7}}, "shares_within_0.3_eV_of_the_valence_band_top_percent": {"Se 4p": 44, "S 3p": 25, "Ag 4d": 25, "Te 5p": 2, "Te 5s": 1, "the rest": 4}, "shares_within_0.3_eV_of_the_conduction_band_bottom_percent": {"Te 5p": 37, "Se 4p": 18, "S 3p": 16, "Ag 4d": 3, "Te 5s": 2, "the rest": 24}, "shares_of_the_highest_filled_state_percent": {"Se 4p": 48, "Ag 4d": 25, "S 3p": 23, "Te 5p": 1, "the rest": 4}, "shares_of_the_lowest_empty_state_percent": {"Te 5p": 36, "Se 4p": 14, "S 3p": 12, "Ag 4d": 1, "Te 5s": 1, "the rest": 37}}, "structure": {"cell": {"a": 6.891, "b": 11.704, "c": 7.999, "beta": 114.38}, "sites": [["Ag", "4a", 0, 0.0233, 0], ["Ag", "4a", 0.0438, 0.3038, 0.5671], ["Te", "4a", 0.0245, 0.355, 0.0445], ["Se", "4a", 0.4741, 0.3, 0.7472], ["S", "4a", 0.4052, 0.3791, 0.1931], ["S", "4a", 0.4151, 0.0168, 0.159]], "relaxed_in": "r²SCAN", "starting_structure": "a calculated one from the Open Quantum Materials Database"}, "ground_state": {"method": "r²SCAN", "program": "our DFT code", "energy_above_hull_meV_per_atom": 1, "magnetic_order": "none"}, "notes_on_the_results": {"notes": ["Part of Te 5p lies far down, among the s bands, which pull its lower mark down to −11.5 eV, and can pull its centre too, which comes out at −5.07 eV, so neither is given as a value.", "Energies are from the valence-band top, and states are counted down to −12 eV, or −17 for Te 5s, Te 5p, Se 4p and S 3p. A shell may have gaps between its marks, so its centre is a mean and needn't be a level. Weight in a distant band can pull a mark far out, and the centre too."]}, "run_times": {"this_property": ["Our DFT code, r²SCAN single point with density of states (12 atoms, 100 k-points, 800-point k-mesh for the density of states): 71 s on 16 vCPUs (AMD EPYC)."]}}